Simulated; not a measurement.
{"formula": "Y5Mo2O12", "space_group": "C2", "property": "shifts of the vibrations at Γ with pressure", "method": {"name": "harmonic modes at Γ, from force constants by displacements in r²SCAN+U, in cells with 2% less and more volume, with the shape and atoms relaxed, in the same magnetic order", "program": "The DFT code, with our own scripts for the modes and their slopes", "known_error": "We haven't tested a magnet's slopes against measurement, but in 14 insulators without moments, half of 62 measured slopes, all under 10 cm⁻¹ per GPa, were met within 0.4."}, "notes": ["A Grüneisen parameter is −d ln ν/d ln V, and a slope is that times the frequency over the bulk modulus, both at zero pressure and 0 K.", "A line whose frequency is imaginary or zero is given no shift.", "In our tests, two codes' Grüneisen parameters differed by up to 0.15 for lines above 170 cm⁻¹, and mostly by up to 0.4 for those from 90 to 150, and none under 90 was compared. For a line near 90 cm⁻¹ that pressure softens fast, they were −5.9 and −4.4.", "Polar modes are taken at their transverse frequencies.", "The cell's angles change too, so the axes' changes needn't add up to the volume's.", "A negative frequency is an imaginary one.", "Wavevectors q are in the reciprocal axes of the conventional cell.", "The remaining notes are on the crystal's structure and ground state.", "The gap in r²SCAN+U may be too narrow, but a U on Mo or W can also open a gap in a crystal that is really a metal.", "r²SCAN+U can choose the wrong magnetic order, or give one to a crystal that really has none.", "With a U, an order of the d orbitals can distort a crystal far more than it really does."], "caution": "Some of these results are doubtful; see the notes after them.", "values": {"highest_mode_slope_cm-1_per_GPa": null, "highest_mode_gruneisen_parameter": null, "least_gruneisen_parameter_of_modes_from_50_cm-1": null, "modes": [{"frequency_cm-1": -198, "symmetry": "B", "allowed_in": "Raman and infrared", "gruneisen_parameter": null, "slope_cm-1_per_GPa": null, "kinetic_energy_and_motion": "O 58%, Mo 34%"}, {"frequency_cm-1": 101, "symmetry": "A", "allowed_in": "Raman and infrared", "gruneisen_parameter": null, "slope_cm-1_per_GPa": null, "kinetic_energy_and_motion": "Mo 46%, Y 38%, O 16%"}, {"frequency_cm-1": 120, "symmetry": "B", "allowed_in": "Raman and infrared", "gruneisen_parameter": null, "slope_cm-1_per_GPa": null, "kinetic_energy_and_motion": "Y 66%, Mo 23%"}, {"frequency_cm-1": 137, "symmetry": "B", "allowed_in": "Raman and infrared", "gruneisen_parameter": null, "slope_cm-1_per_GPa": null, "kinetic_energy_and_motion": "Y 77%, Mo 15%"}, {"frequency_cm-1": 137, "symmetry": "A", "allowed_in": "Raman and infrared", "gruneisen_parameter": null, "slope_cm-1_per_GPa": null, "kinetic_energy_and_motion": "Y 91%"}, {"frequency_cm-1": 155, "symmetry": "A", "allowed_in": "Raman and infrared", "gruneisen_parameter": null, "slope_cm-1_per_GPa": null, "kinetic_energy_and_motion": "Y 95%"}, {"frequency_cm-1": 159, "symmetry": "B", "allowed_in": "Raman and infrared", "gruneisen_parameter": null, "slope_cm-1_per_GPa": null, "kinetic_energy_and_motion": "Y 68%, Mo 24%"}, {"frequency_cm-1": 171, "symmetry": "A", "allowed_in": "Raman and infrared", "gruneisen_parameter": null, "slope_cm-1_per_GPa": null, "kinetic_energy_and_motion": "Y 89%"}, {"frequency_cm-1": 179, "symmetry": "A", "allowed_in": "Raman and infrared", "gruneisen_parameter": null, "slope_cm-1_per_GPa": null, "kinetic_energy_and_motion": "Y 87%"}, {"frequency_cm-1": 184, "symmetry": "B", "allowed_in": "Raman and infrared", "gruneisen_parameter": null, "slope_cm-1_per_GPa": null, "kinetic_energy_and_motion": "Y 75%, Mo 20%"}, {"frequency_cm-1": 189, "symmetry": "A", "allowed_in": "Raman and infrared", "gruneisen_parameter": null, "slope_cm-1_per_GPa": null, "kinetic_energy_and_motion": "Y 75%, O 17%"}, {"frequency_cm-1": 195, "symmetry": "A", "allowed_in": "Raman and infrared", "gruneisen_parameter": null, "slope_cm-1_per_GPa": null, "kinetic_energy_and_motion": "O 61%, Y 34%"}, {"frequency_cm-1": 198, "symmetry": "B", "allowed_in": "Raman and infrared", "gruneisen_parameter": null, "slope_cm-1_per_GPa": null, "kinetic_energy_and_motion": "O 51%, Y 41%"}, {"frequency_cm-1": 202, "symmetry": "B", "allowed_in": "Raman and infrared", "gruneisen_parameter": null, "slope_cm-1_per_GPa": null, "kinetic_energy_and_motion": "Y 42%, Mo 34%, O 24%"}, {"frequency_cm-1": 207, "symmetry": "B", "allowed_in": "Raman and infrared", "gruneisen_parameter": null, "slope_cm-1_per_GPa": null, "kinetic_energy_and_motion": "O 38%, Mo 31%, Y 30%"}, {"frequency_cm-1": 228, "symmetry": "B", "allowed_in": "Raman and infrared", "gruneisen_parameter": null, "slope_cm-1_per_GPa": null, "kinetic_energy_and_motion": "Y 58%, O 33%"}, {"frequency_cm-1": 244, "symmetry": "A", "allowed_in": "Raman and infrared", "gruneisen_parameter": null, "slope_cm-1_per_GPa": null, "kinetic_energy_and_motion": "Y 61%, O 22%, Mo 17%"}, {"frequency_cm-1": 255, "symmetry": "B", "allowed_in": "Raman and infrared", "gruneisen_parameter": null, "slope_cm-1_per_GPa": null, "kinetic_energy_and_motion": "Y 48%, O 35%, Mo 17%"}, {"frequency_cm-1": 262, "symmetry": "B", "allowed_in": "Raman and infrared", "gruneisen_parameter": null, "slope_cm-1_per_GPa": null, "kinetic_energy_and_motion": "Y 61%, O 34%"}, {"frequency_cm-1": 274, "symmetry": "B", "allowed_in": "Raman and infrared", "gruneisen_parameter": null, "slope_cm-1_per_GPa": null, "kinetic_energy_and_motion": "O 60%, Y 24%, Mo 16%"}, {"frequency_cm-1": 278, "symmetry": "A", "allowed_in": "Raman and infrared", "gruneisen_parameter": null, "slope_cm-1_per_GPa": null, "kinetic_energy_and_motion": "O 48%, Y 27%, Mo 26%"}, {"frequency_cm-1": 285, "symmetry": "A", "allowed_in": "Raman and infrared", "gruneisen_parameter": null, "slope_cm-1_per_GPa": null, "kinetic_energy_and_motion": "O 99%"}, {"frequency_cm-1": 298, "symmetry": "A", "allowed_in": "Raman and infrared", "gruneisen_parameter": null, "slope_cm-1_per_GPa": null, "kinetic_energy_and_motion": "O 88%"}, {"frequency_cm-1": 302, "symmetry": "B", "allowed_in": "Raman and infrared", "gruneisen_parameter": null, "slope_cm-1_per_GPa": null, "kinetic_energy_and_motion": "O 63%, Y 19%, Mo 18%"}, {"frequency_cm-1": 303, "symmetry": "A", "allowed_in": "Raman and infrared", "gruneisen_parameter": null, "slope_cm-1_per_GPa": null, "kinetic_energy_and_motion": "O 51%, Mo 33%, Y 16%"}, {"frequency_cm-1": 313, "symmetry": "B", "allowed_in": "Raman and infrared", "gruneisen_parameter": null, "slope_cm-1_per_GPa": null, "kinetic_energy_and_motion": "O 79%"}, {"frequency_cm-1": 326, "symmetry": "B", "allowed_in": "Raman and infrared", "gruneisen_parameter": null, "slope_cm-1_per_GPa": null, "kinetic_energy_and_motion": "O 74%"}, {"frequency_cm-1": 335, "symmetry": "A", "allowed_in": "Raman and infrared", "gruneisen_parameter": null, "slope_cm-1_per_GPa": null, "kinetic_energy_and_motion": "O 88%"}, {"frequency_cm-1": 343, "symmetry": "B", "allowed_in": "Raman and infrared", "gruneisen_parameter": null, "slope_cm-1_per_GPa": null, "kinetic_energy_and_motion": "O 84%"}, {"frequency_cm-1": 344, "symmetry": "A", "allowed_in": "Raman and infrared", "gruneisen_parameter": null, "slope_cm-1_per_GPa": null, "kinetic_energy_and_motion": "O 99%"}, {"frequency_cm-1": 354, "symmetry": "B", "allowed_in": "Raman and infrared", "gruneisen_parameter": null, "slope_cm-1_per_GPa": null, "kinetic_energy_and_motion": "O 68%, Y 26%"}, {"frequency_cm-1": 363, "symmetry": "A", "allowed_in": "Raman and infrared", "gruneisen_parameter": null, "slope_cm-1_per_GPa": null, "kinetic_energy_and_motion": "O 98%"}, {"frequency_cm-1": 376, "symmetry": "B", "allowed_in": "Raman and infrared", "gruneisen_parameter": null, "slope_cm-1_per_GPa": null, "kinetic_energy_and_motion": "O 97%"}, {"frequency_cm-1": 384, "symmetry": "A", "allowed_in": "Raman and infrared", "gruneisen_parameter": null, "slope_cm-1_per_GPa": null, "kinetic_energy_and_motion": "O 93%"}, {"frequency_cm-1": 386, "symmetry": "A", "allowed_in": "Raman and infrared", "gruneisen_parameter": null, "slope_cm-1_per_GPa": null, "kinetic_energy_and_motion": "O 92%"}, {"frequency_cm-1": 395, "symmetry": "B", "allowed_in": "Raman and infrared", "gruneisen_parameter": null, "slope_cm-1_per_GPa": null, "kinetic_energy_and_motion": "O 91%"}, {"frequency_cm-1": 403, "symmetry": "B", "allowed_in": "Raman and infrared", "gruneisen_parameter": null, "slope_cm-1_per_GPa": null, "kinetic_energy_and_motion": "O 99%"}, {"frequency_cm-1": 422, "symmetry": "B", "allowed_in": "Raman and infrared", "gruneisen_parameter": null, "slope_cm-1_per_GPa": null, "kinetic_energy_and_motion": "O 94%"}, {"frequency_cm-1": 424, "symmetry": "A", "allowed_in": "Raman and infrared", "gruneisen_parameter": null, "slope_cm-1_per_GPa": null, "kinetic_energy_and_motion": "O 96%"}, {"frequency_cm-1": 458, "symmetry": "B", "allowed_in": "Raman and infrared", "gruneisen_parameter": null, "slope_cm-1_per_GPa": null, "kinetic_energy_and_motion": "O 96%; stretches Mo–O"}, {"frequency_cm-1": 461, "symmetry": "A", "allowed_in": "Raman and infrared", "gruneisen_parameter": null, "slope_cm-1_per_GPa": null, "kinetic_energy_and_motion": "O 96%"}, {"frequency_cm-1": 466, "symmetry": "B", "allowed_in": "Raman and infrared", "gruneisen_parameter": null, "slope_cm-1_per_GPa": null, "kinetic_energy_and_motion": "O 93%; stretches Mo–O"}, {"frequency_cm-1": 468, "symmetry": "A", "allowed_in": "Raman and infrared", "gruneisen_parameter": null, "slope_cm-1_per_GPa": null, "kinetic_energy_and_motion": "O 95%; stretches Mo–O"}, {"frequency_cm-1": 496, "symmetry": "B", "allowed_in": "Raman and infrared", "gruneisen_parameter": null, "slope_cm-1_per_GPa": null, "kinetic_energy_and_motion": "O 94%"}, {"frequency_cm-1": 496, "symmetry": "A", "allowed_in": "Raman and infrared", "gruneisen_parameter": null, "slope_cm-1_per_GPa": null, "kinetic_energy_and_motion": "O 96%; stretches Mo–O"}, {"frequency_cm-1": 515, "symmetry": "A", "allowed_in": "Raman and infrared", "gruneisen_parameter": null, "slope_cm-1_per_GPa": null, "kinetic_energy_and_motion": "O 100%"}, {"frequency_cm-1": 543, "symmetry": "A", "allowed_in": "Raman and infrared", "gruneisen_parameter": null, "slope_cm-1_per_GPa": null, "kinetic_energy_and_motion": "O 99%"}, {"frequency_cm-1": 566, "symmetry": "B", "allowed_in": "Raman and infrared", "gruneisen_parameter": null, "slope_cm-1_per_GPa": null, "kinetic_energy_and_motion": "O 91%"}, {"frequency_cm-1": 593, "symmetry": "B", "allowed_in": "Raman and infrared", "gruneisen_parameter": null, "slope_cm-1_per_GPa": null, "kinetic_energy_and_motion": "O 95%; stretches Mo–O"}, {"frequency_cm-1": 630, "symmetry": "A", "allowed_in": "Raman and infrared", "gruneisen_parameter": null, "slope_cm-1_per_GPa": null, "kinetic_energy_and_motion": "O 99%; stretches Mo–O"}, {"frequency_cm-1": 642, "symmetry": "B", "allowed_in": "Raman and infrared", "gruneisen_parameter": null, "slope_cm-1_per_GPa": null, "kinetic_energy_and_motion": "O 85%; stretches Mo–O"}, {"frequency_cm-1": 701, "symmetry": "B", "allowed_in": "Raman and infrared", "gruneisen_parameter": null, "slope_cm-1_per_GPa": null, "kinetic_energy_and_motion": "O 85%, Mo 15%; stretches Mo–O"}, {"frequency_cm-1": 732, "symmetry": "A", "allowed_in": "Raman and infrared", "gruneisen_parameter": null, "slope_cm-1_per_GPa": null, "kinetic_energy_and_motion": "O 98%; stretches Mo–O"}, {"frequency_cm-1": 795, "symmetry": "A", "allowed_in": "Raman and infrared", "gruneisen_parameter": null, "slope_cm-1_per_GPa": null, "kinetic_energy_and_motion": "O 99%; stretches Mo–O"}], "bulk_modulus_GPa": 164, "percent_change_of_axes_for_1_percent_of_volume": {"a": 0.29, "b": 0.4, "c": 0.3}}, "structure": {"cell": {"a": 12.268, "b": 5.753, "c": 7.484, "beta": 107.96}, "sites": [["Y", "2a", 0, 0, 0], ["Y", "4c", 0.1864, 0.5042, 0.3231], ["Y", "4c", 0.1949, 0.4998, 0.861], ["Mo", "2b", 0, 0.2381, 0.5], ["Mo", "2b", 0, 0.7938, 0.5], ["O", "4c", 0.0003, 0.0137, 0.2972], ["O", "4c", 0.0004, 0.5124, 0.6831], ["O", "4c", 0.1535, 0.7502, 0.0728], ["O", "4c", 0.1562, 0.2539, 0.0774], ["O", "4c", 0.1589, 0.7503, 0.5816], ["O", "4c", 0.1684, 0.2654, 0.5835]], "relaxed_in": "r²SCAN+U (U = 2.7 eV on Mo)", "starting_structure": "a measured one from the Crystallography Open Database"}, "ground_state": {"method": "r²SCAN+U", "program": "dft", "energy_above_hull_meV_per_atom": 0, "magnetic_order": "ferromagnetic"}, "notes_on_the_results": {"notes": ["An imaginary frequency means that in r²SCAN+U the crystal would distort along that vibration. Moving the atoms along the vibration at 198i cm⁻¹ would lower the space group to P1.", "No shift counts as a value, since the structure is unstable as calculated.", "Its harmonic spectrum, by frozen waves, has a mode of 237i cm⁻¹ at q = (1/2, 1/2, 0), so the crystal may distort at 0 K, and all of this is for the undistorted structure.", "The remaining notes are on the crystal's structure and ground state.", "The crystal's relaxation began in space group C2/m with 19 atoms in the primitive cell, and didn't keep that symmetry."]}, "run_times": {"this_property": ["r²SCAN+U relaxation in a fixed cell, 9 runs (19 atoms, 180 k-points, spin-polarised): from 55 s (4 steps) to 2.4 min (7 steps) on 16 vCPUs (AMD EPYC), summing to 15 min.", "r²SCAN+U finite-difference Γ-point phonons with their ground state, 3 runs (19 atoms, 120 k-points, spin-polarised): 43 to 46 min each on 16 vCPUs (AMD EPYC), summing to 2.3 h.", "Together these used 40 vCPU-hours."]}}